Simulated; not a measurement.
{"formula": "CaAl2O4", "space_group": "Pnma", "property": "surface energy and band edges", "of": {"face": "(0 0 1)", "termination": "O, with CaO at 0.63 Å beneath it as cut"}, "method": {"name": "r²SCAN on a slab, with HSE06 for the band edges that are marked so", "program": "dft", "known_error": "In our tests on ten faces, ionisation energies were on average 0.4 eV off in HSE06 and 0.8 in r²SCAN, and up to 1.1 and 1.7 too low (MgO), and seven faces' affinities 0.3 and 0.4 eV off on average, and up to 0.9 and 1.2; the surface energy is untested."}, "notes": ["Those differ slightly, which adds to the error of any difference between the runs, and can by itself fail a check.", "The band edges are the crystal's own, and leave out the face's states in the gap.", "The cut breaks 23.5 Ca–O (2.45 to 2.46 Å) and 7.8 Al–O (1.95 Å) bonds per nm², for the two new faces together.", "The slab is bare and stoichiometric. A learned potential (PET-OMat) chose its cut and starting positions, from which r²SCAN relaxed it, with its middle held. A reconstruction may have been missed.", "The remaining notes are on the crystal's structure and ground state.", "The measured crystal that matches it was made under high pressure, and may be only metastable at normal pressure.", "A real form can lie above another if it is made at high pressure or temperature. DFT can also misrank two forms, as r²SCAN puts rutile above anatase, and hcp Co above bcc.", "The gap in r²SCAN is typically 20 to 30% too narrow, by our tests."], "caution": "Some of these results are doubtful; see the notes after them.", "structure": {"cell": {"a": 8.907, "b": 2.867, "c": 10.314}, "sites": [["Ca", "4c", 0.2421, 0.25, 0.1559], ["Al", "4c", 0.0617, 0.25, 0.3891], ["Al", "4c", 0.0814, 0.25, 0.8973], ["O", "4c", 0.0774, 0.25, 0.5719], ["O", "4c", 0.2968, 0.25, 0.8466], ["O", "4c", 0.3857, 0.25, 0.5196], ["O", "4c", 0.4738, 0.25, 0.2845]], "relaxed_in": "r²SCAN", "starting_structure": "a measured one from the Crystallography Open Database", "slab": {"atoms": 56, "thickness_A": 20.6, "surface_cell": {"a": 2.87, "b": 8.91, "gamma": 90.0}}}, "values": {"surface_energy_J_per_m2": 1.65, "ionisation_energy_eV": 6.92, "electron_affinity_eV": 1.45, "ionisation_energy_hse06_eV": 7.65, "electron_affinity_hse06_eV": 0.9, "gap_at_face_eV": 3.92, "filled_surface_states_above_valence_top_eV": 1.19, "empty_surface_states_below_conduction_bottom_eV": 0.36, "tensile_surface_stress_averaged_over_directions_N_per_m": 2.0, "outer_atoms_move_out_from_slab_middle_A": {"O": -0.1}}, "ground_state": {"method": "r²SCAN", "program": "dft", "energy_above_hull_meV_per_atom": 32, "magnetic_order": "none"}, "notes_on_the_results": {"notes": ["The gap at the face isn't converged with thickness: a thinner slab's is at most 3.41 eV.", "The surface stress isn't converged with thickness: a thinner slab gives 1.5 N/m.", "The remaining notes are on the crystal's structure and ground state.", "The crystal lies 32 meV per atom above another structure of this formula, one from the Materials Project in space group P2_1/m."]}, "run_times": {"this_property": ["The learned potential PET-OMat, first guess at the structure, which DFT may not use (28 atoms): 11 s on 4 vCPUs (AMD EPYC).", "The learned potential PET-OMat, screening and relaxations of candidate slabs, 4 runs (at most 128 atoms): from 54 s (1 face) to 12 min (13 faces) on 16 vCPUs, summing to 18 min.", "r²SCAN relaxation in a fixed cell, 6 runs (12 k-points, cell with vacuum): from 15 s (28 atoms, 5 steps) to 64 s (84 atoms, 5 steps) on 16 vCPUs (AMD EPYC), summing to 3.9 min.", "r²SCAN single point, 5 runs (cell with vacuum): from 20 s (56 atoms, 14 k-points) to 47 s (84 atoms, 14 k-points) on 16 vCPUs (AMD EPYC), summing to 2.5 min.", "r²SCAN single point, 7 runs: from 10 s (28 atoms, 63 k-points) to 57 s (56 atoms, 10 k-points, cell with vacuum) on 4 vCPUs (AMD EPYC), summing to 2.7 min.", "r²SCAN single point with band energies, 3 runs (cell with vacuum): from 60 s to 95 s (both of those: 84 atoms, 14 k-points, bands at 27 k-points) on 16 vCPUs (AMD EPYC), summing to 3.8 min.", "r²SCAN single point with band energies (28 atoms, 24 k-points, bands at 1 k-point): 10 s on 4 vCPUs (AMD EPYC).", "HSE06 single point (28 atoms, 24 k-points): 15 s on 16 vCPUs (AMD EPYC).", "HSE06 single point, 3 runs (cell with vacuum): from 95 s (28 atoms, 10 k-points) to 9.6 min (56 atoms, 10 k-points) on 16 vCPUs (AMD EPYC), summing to 16 min.", "Together these used 12 vCPU-hours.", "These runs were for 3 cuts of its faces together."]}}